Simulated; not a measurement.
{"formula": "Th2Ta2O9", "space_group": "C222_1", "property": "band gap", "method": {"name": "HSE06, without phonons or spin–orbit coupling, but for the values that name the coupling", "program": "dft"}, "notes": ["The change that spin–orbit coupling makes to the gap is from HSE06 made self-consistent with it.", "HSE06's band edges weren't searched for again with the coupling, so its gap with that may really be narrower."], "caution": "The crystal's structure or ground state is in some doubt; see the notes after the results.", "values": {"band_gap_eV": 4.95, "gap_type": "direct", "valence_top_at": "Γ", "conduction_bottom_at": "Γ", "least_direct_gap_eV": 4.95, "band_gap_with_spin_orbit_eV": 4.81, "least_direct_gap_with_spin_orbit_eV": 4.81}, "structure": {"cell": {"a": 11.643, "b": 15.533, "c": 7.42}, "sites": [["Th", "4b", 0, 0.2058, 0.25], ["Th", "4b", 0, 0.759, 0.25], ["Th", "8c", 0.2378, 0.372, 0.4858], ["Ta", "4a", 0.9919, 0, 0], ["Ta", "4b", 0, 0.5061, 0.25], ["Ta", "8c", 0.2274, 0.3734, -0.0022], ["O", "4a", 0.1749, 0, 0], ["O", "4a", 0.4312, 0, 0], ["O", "4a", 0.8182, 0, 0], ["O", "4b", 0, 0.0291, 0.25], ["O", "8c", 0.0232, 0.124, 0.9657], ["O", "8c", 0.0807, 0.2906, 0.4768], ["O", "8c", 0.1075, 0.3991, 0.7989], ["O", "8c", 0.1208, 0.425, 0.1773], ["O", "8c", 0.1544, 0.2624, 0.0002], ["O", "8c", 0.1827, 0.148, 0.2833], ["O", "8c", 0.1832, 0.1615, 0.7004]], "relaxed_in": "r²SCAN", "starting_structure": "a measured one from the Crystallography Open Database"}, "ground_state": {"method": "r²SCAN", "program": "dft", "energy_above_hull_meV_per_atom": 26, "band_gap_eV": 3.92, "band_gap_with_spin_orbit_eV": 3.78, "magnetic_order": "none"}, "notes_on_the_results": {"notes": ["The remaining notes are on the crystal's structure and ground state.", "The ground state's band edges weren't searched for again with spin–orbit coupling, so its gap with that may be too wide."], "on_the_method": {"known_error": "In our tests on 35 oxides of early transition metals to which it gave over 4 eV, HSE06's gap was always wider than the measured one, mostly an edge of absorption, by 1.0 eV on average."}}, "run_times": {"this_property": ["HSE06 single point with band energies (52 atoms, 8 k-points, bands at 2 k-points): 39 s on 16 vCPUs (AMD EPYC).", "HSE06 single point (52 atoms, 8 k-points): 36 s on 16 vCPUs (AMD EPYC).", "HSE06+SOC single point (52 atoms, 8 k-points): 3.8 min on 32 vCPUs (AMD EPYC).", "Together these used 2.4 vCPU-hours."]}}